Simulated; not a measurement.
{"formula": "Pd4Zn2GaSn", "space_group": "P4/mmm", "property": "Bader charges", "method": {"name": "r²SCAN, with Bader's analysis of the density", "program": "our DFT code", "known_error": "In our tests on over 100 crystals, our DFT code's and VASP's mean charges of an element differed by 0.01 e in the median, and by about 0.3 e at most, in perchlorates, where our DFT code's match a calculation with all the electrons."}, "notes": ["A Bader charge is not an oxidation state: in a salt it's usually smaller, and in an alloy it also counts how the atoms share the space.", "Our own script averages the atoms' charges, and gives any maximum of the density on a bond between two like atoms of a non-metal or metalloid to those atoms.", "Electrons between the atoms, as in an electride, count as an atom's unless the density has a maximum there.", "The values leave out spin–orbit coupling."], "values": {"mean_charges_e": {"Pd": -0.54, "Zn": 0.49, "Ga": 0.58, "Sn": 0.6}, "mean_basin_volumes_Å3": {"Pd": 17.1, "Zn": 11.6, "Ga": 12.2, "Sn": 16.7}}, "structure": {"cell": {"a": 4.286, "c": 6.559}, "sites": [["Pd", "4i", 0, 0.5, 0.2659], ["Zn", "1a", 0, 0, 0], ["Zn", "1d", 0.5, 0.5, 0.5], ["Ga", "1b", 0, 0, 0.5], ["Sn", "1c", 0.5, 0.5, 0]], "relaxed_in": "r²SCAN", "starting_structure": "a calculated one from the Open Quantum Materials Database"}, "ground_state": {"method": "r²SCAN", "program": "our DFT code", "energy_above_hull_meV_per_atom": 57, "magnetic_order": "none"}, "run_times": {"this_property": ["Our DFT code, r²SCAN single point with Bader charges (8 atoms, 720 k-points): 33 s on 4 vCPUs (Intel Xeon)."]}}